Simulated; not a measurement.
{"formula": "ZrMoN", "space_group": "P4/nmm", "property": "plasma frequency and Fermi velocity", "method": {"name": "r²SCAN", "program": "The DFT code and BoltzTraP2 26.3.1", "known_error": "In our tests on 28 metals, its plasma frequencies missed the measured ones by 13% in the median and were mostly too high, most of all in the magnets Fe and FeSn, at 1.7 and 2.6 times the measured."}, "notes": ["BoltzTraP2 interpolated the bands from 234 irreducible k-points. The sums over the Fermi surface are at 300 K, without spin–orbit coupling. The plasma frequency is Drude's, unscreened. All electrons are taken to have one mean free path λ, which isn't calculated. Correlations that make electrons heavier are left out."], "values": {"plasma_frequency_eV": 4.99, "rms_fermi_velocity_1e5_m_per_s": 5.75, "resistivity_times_mean_free_path_1e-16_ohm_m2": 12.5, "lowest_plasma_frequency_eV": 4.69, "highest_plasma_frequency_eV": 5.14, "resistivity_times_mean_free_path_along_best_axis_1e-16_ohm_m2": 12.2, "resistivity_times_mean_free_path_along_worst_axis_1e-16_ohm_m2": 13.2}, "structure": {"origin_choice": 2, "cell": {"a": 3.215, "c": 7.812}, "sites": [["Zr", "2c", 0.25, 0.25, 0.1567], ["Mo", "2c", 0.25, 0.25, 0.5839], ["N", "2c", 0.25, 0.25, 0.8654]], "relaxed_in": "r²SCAN", "starting_structure": "a calculated one from the Alexandria database"}, "ground_state": {"method": "r²SCAN", "program": "dft", "energy_above_hull_meV_per_atom": 27, "magnetic_order": "none"}, "notes_on_the_results": {"notes": ["The plasma frequency is 5.14 eV in the ab plane and 4.69 along c, with a root mean square of 4.99.", "The resistivity times λ is 12.2 × 10⁻¹⁶ Ω m² in the ab plane and 13.2 along c, with a harmonic mean of 12.5."]}, "run_times": {"this_property": ["r²SCAN single point with band energies, 3 runs (6 atoms, 576 k-points): from 7 s (bands at 98 k-points) to 15 s (bands at 320 k-points) on 4 vCPUs (AMD EPYC), summing to 33 s.", "BoltzTraP2, band interpolation and Boltzmann transport, 2 runs (6 atoms, 5 bands): 8 s (98 irreducible k-points) and 8 s (234 irreducible k-points) on 4 vCPUs (Intel Xeon).", "Together these used 3.3 vCPU-minutes."]}}